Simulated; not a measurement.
{"formula": "Ca2Ta2O7", "space_group": "C2", "property": "relaxed structure and ground state", "method": {"name": "r²SCAN+D4", "program": "dft", "in_general": "The crystal is relaxed with density functional theory in a plane-wave PAW code, using r²SCAN+D4, with spin. That is r²SCAN, a meta-GGA functional, with the D4 correction for dispersion forces. DFT starts from a learned potential's guess (PET-MAD or PET-OMat) where that lies near the starting structure, and from the starting structure too where the guess goes far. A few collinear magnetic orders are tried wherever a moment survives, and the relaxation keeps the starting symmetry unless such an order lowers it. All this is at 0 K, for perfectly ordered crystals, without zero-point energy, spin–orbit coupling or a Hubbard U. D4 adds an attraction between pairs of atoms, whose strength goes by their elements, their numbers of neighbours and their estimated charges, and a term for triples. For many elements the pairs' strength can change abruptly with the number of neighbours, which put steps of up to 40 meV per atom in the energies of their measured crystals as we scaled the cells. Such steps turned up with Be, Na, Mg, K, Ca, Cr, Mn, Fe, Co, Ni, Rb, Sr, Tc, Ru, Pd, In, Sn, Cs, Ba, Eu, Re, Os, Tl and Pb, though seldom with some of them. Smaller ones, of up to about 7 meV per atom, also turned up with some of the other elements, most often Mo and W."}, "notes": ["The dispersion term of r²SCAN+D4 can change abruptly with an atom's number of neighbours. As we scaled measured crystals' cells, this put steps of up to 25 meV per atom in the energies of some with Ca. We didn't check this crystal or its elements' references for such a step. One could make its cell and energy wrong."], "structure": {"cell": {"a": 12.694, "b": 7.363, "c": 42.423, "beta": 95.69}, "sites": [["Ca", "2a", 0, 0, 0], ["Ca", "2b", 0, 0.0186, 0.5], ["Ca", "4c", 0.0286, 0.2945, 0.3563], ["Ca", "4c", 0.0694, 0.7907, 0.9269], ["Ca", "4c", 0.0745, 0.0329, 0.7155], ["Ca", "4c", 0.1048, 0.7536, 0.5675], ["Ca", "4c", 0.1018, 0.2636, 0.5716], ["Ca", "4c", 0.1242, 0.5145, 0.8599], ["Ca", "4c", 0.1277, 0.282, 0.1396], ["Ca", "4c", 0.1225, 0.7908, 0.1433], ["Ca", "4c", 0.1496, 0.5241, 0.426], ["Ca", "4c", 0.175, 0.7737, 0.2879], ["Ca", "4c", 0.1837, 0.2729, 0.7878], ["Ca", "4c", 0.193, 0.2641, 0.2919], ["Ca", "4c", 0.2466, 0.2444, 0.0031], ["Ta", "2a", 0, 0.5429, 0], ["Ta", "2b", 0, 0.5136, 0.5], ["Ta", "4c", 0.0365, 0.7735, 0.3559], ["Ta", "4c", 0.0616, 0.2654, 0.9307], ["Ta", "4c", 0.0606, 0.5293, 0.2105], ["Ta", "4c", 0.0654, 0.0287, 0.2186], ["Ta", "4c", 0.0703, 0.5023, 0.7165], ["Ta", "4c", 0.1179, 0.0199, 0.8556], ["Ta", "4c", 0.1301, 0.0343, 0.4281], ["Ta", "4c", 0.187, 0.7783, 0.784], ["Ta", "4c", 0.1889, 0.0126, 0.0705], ["Ta", "4c", 0.1882, 0.5154, 0.0716], ["Ta", "4c", 0.2112, 0.019, 0.6417], ["Ta", "4c", 0.2116, 0.5215, 0.641], ["Ta", "4c", 0.2485, 0.7666, 0.498], ["O", "4c", 0.0025, 0.7075, 0.3119], ["O", "4c", 0.0032, 0.5148, 0.4534], ["O", "4c", 0.0045, 0.0132, 0.4493], ["O", "4c", 0.0152, 0.312, 0.3042], ["O", "4c", 0.0177, 0.0292, 0.1702], ["O", "4c", 0.0185, 0.2797, 0.2162], ["O", "4c", 0.0359, 0.0607, 0.0626], ["O", "4c", 0.0425, 0.5683, 0.2577], ["O", "4c", 0.0573, 0.4207, 0.0852], ["O", "4c", 0.0565, 0.191, 0.8849], ["O", "4c", 0.0593, 0.7998, 0.875], ["O", "4c", 0.0593, 0.9783, 0.6487], ["O", "4c", 0.0606, 0.3254, 0.9752], ["O", "4c", 0.0608, 0.5163, 0.1653], ["O", "4c", 0.0652, 0.7266, 0.9772], ["O", "4c", 0.0646, 0.5961, 0.629], ["O", "4c", 0.0678, 0.2401, 0.4065], ["O", "4c", 0.0734, 0.8286, 0.4016], ["O", "4c", 0.0821, 0.9761, 0.7738], ["O", "4c", 0.0926, 0.5821, 0.7964], ["O", "4c", 0.1, 0.0269, 0.2636], ["O", "4c", 0.1024, 0.3111, 0.5078], ["O", "4c", 0.1019, 0.7182, 0.5069], ["O", "4c", 0.1172, 0.781, 0.2102], ["O", "4c", 0.1375, 0.5191, 0.0259], ["O", "4c", 0.1394, 0.7587, 0.0792], ["O", "4c", 0.1401, 0.571, 0.3637], ["O", "4c", 0.1488, 0.9284, 0.3422], ["O", "4c", 0.1554, 0.4631, 0.9212], ["O", "4c", 0.1594, 0.2708, 0.6341], ["O", "4c", 0.158, 0.3154, 0.7363], ["O", "4c", 0.1605, 0.7159, 0.7384], ["O", "4c", 0.1738, 0.0884, 0.9425], ["O", "4c", 0.1818, 0.5183, 0.6859], ["O", "4c", 0.1842, 0.9743, 0.0243], ["O", "4c", 0.1889, 0.237, 0.8397], ["O", "4c", 0.1881, 0.9881, 0.5954], ["O", "4c", 0.1959, 0.8537, 0.8288], ["O", "4c", 0.1957, 0.042, 0.1172], ["O", "4c", 0.203, 0.1007, 0.2063], ["O", "4c", 0.2077, 0.4606, 0.2249], ["O", "4c", 0.2134, 0.2058, 0.4561], ["O", "4c", 0.2103, 0.8197, 0.4535], ["O", "4c", 0.226, 0.0137, 0.5137], ["O", "4c", 0.2324, 0.0391, 0.6887], ["O", "4c", 0.2325, 0.2667, 0.3511], ["O", "4c", 0.2343, 0.5315, 0.5959], ["O", "4c", 0.236, 0.2607, 0.0621], ["O", "4c", 0.2488, 0.4866, 0.1146]], "relaxed_in": "r²SCAN+D4", "starting_structure": "a measured one from the Crystallography Open Database", "before_relaxation": {"space_group": "C2", "cell": {"a": 12.726, "b": 7.38, "c": 42.358, "beta": 95.77}, "sites": [["Ca", "2a", 0, 0, 0], ["Ca", "2b", 0, 0.017, 0.5], ["Ca", "4c", 0.0329, 0.277, 0.3564], ["Ca", "4c", 0.0643, 0.768, 0.9269], ["Ca", "4c", 0.0737, 0.0261, 0.7142], ["Ca", "4c", 0.1011, 0.7537, 0.5693], ["Ca", "4c", 0.1043, 0.267, 0.5716], ["Ca", "4c", 0.1237, 0.515, 0.8587], ["Ca", "4c", 0.1274, 0.2707, 0.1422], ["Ca", "4c", 0.1275, 0.7757, 0.1409], ["Ca", "4c", 0.1521, 0.5176, 0.4274], ["Ca", "4c", 0.1764, 0.7809, 0.2878], ["Ca", "4c", 0.1838, 0.267, 0.7875], ["Ca", "4c", 0.1858, 0.2807, 0.2889], ["Ca", "4c", 0.2469, 0.2422, 0.0023], ["Ta", "2a", 0, 0.5389, 0], ["Ta", "2b", 0, 0.5151, 0.5], ["Ta", "4c", 0.0361, 0.7717, 0.3559], ["Ta", "4c", 0.0606, 0.2609, 0.9306], ["Ta", "4c", 0.0618, 0.5286, 0.2112], ["Ta", "4c", 0.0659, 0.0284, 0.2184], ["Ta", "4c", 0.0715, 0.5022, 0.7159], ["Ta", "4c", 0.1174, 0.017, 0.8559], ["Ta", "4c", 0.1305, 0.0341, 0.4284], ["Ta", "4c", 0.186, 0.776, 0.7839], ["Ta", "4c", 0.1892, 0.0075, 0.0707], ["Ta", "4c", 0.1894, 0.508, 0.0717], ["Ta", "4c", 0.2112, 0.021, 0.642], ["Ta", "4c", 0.2126, 0.523, 0.641], ["Ta", "4c", 0.2482, 0.7679, 0.4982], ["O", "4c", 0.0022, 0.713, 0.3122], ["O", "4c", 0.003, 0.517, 0.4538], ["O", "4c", 0.0062, 0.009, 0.4492], ["O", "4c", 0.0145, 0.316, 0.3046], ["O", "4c", 0.0176, 0.024, 0.1706], ["O", "4c", 0.0185, 0.282, 0.2163], ["O", "4c", 0.0361, 0.057, 0.0629], ["O", "4c", 0.044, 0.562, 0.2583], ["O", "4c", 0.0546, 0.426, 0.0843], ["O", "4c", 0.0563, 0.188, 0.8849], ["O", "4c", 0.0585, 0.8, 0.875], ["O", "4c", 0.0595, 0.983, 0.6489], ["O", "4c", 0.0603, 0.323, 0.9753], ["O", "4c", 0.0627, 0.512, 0.1662], ["O", "4c", 0.0661, 0.723, 0.9772], ["O", "4c", 0.0674, 0.603, 0.628], ["O", "4c", 0.0701, 0.24, 0.4066], ["O", "4c", 0.0728, 0.836, 0.402], ["O", "4c", 0.0803, 0.973, 0.7738], ["O", "4c", 0.0926, 0.579, 0.7965], ["O", "4c", 0.1, 0.034, 0.2633], ["O", "4c", 0.1004, 0.313, 0.5069], ["O", "4c", 0.1031, 0.72, 0.5064], ["O", "4c", 0.1182, 0.781, 0.2124], ["O", "4c", 0.1364, 0.515, 0.0267], ["O", "4c", 0.1399, 0.759, 0.0788], ["O", "4c", 0.1408, 0.573, 0.3629], ["O", "4c", 0.1449, 0.937, 0.3429], ["O", "4c", 0.1563, 0.454, 0.9223], ["O", "4c", 0.1603, 0.274, 0.6346], ["O", "4c", 0.16, 0.322, 0.7363], ["O", "4c", 0.1611, 0.717, 0.7388], ["O", "4c", 0.1745, 0.091, 0.9425], ["O", "4c", 0.1815, 0.52, 0.6857], ["O", "4c", 0.1834, 0.974, 0.0248], ["O", "4c", 0.1865, 0.233, 0.8399], ["O", "4c", 0.1889, 0.991, 0.596], ["O", "4c", 0.1946, 0.851, 0.8291], ["O", "4c", 0.1969, 0.041, 0.1171], ["O", "4c", 0.2046, 0.101, 0.2053], ["O", "4c", 0.208, 0.458, 0.2259], ["O", "4c", 0.2142, 0.209, 0.4563], ["O", "4c", 0.2135, 0.819, 0.4537], ["O", "4c", 0.2274, 0.013, 0.5136], ["O", "4c", 0.2336, 0.042, 0.6888], ["O", "4c", 0.2345, 0.271, 0.3513], ["O", "4c", 0.2348, 0.532, 0.5962], ["O", "4c", 0.2377, 0.262, 0.0633], ["O", "4c", 0.2466, 0.492, 0.1156]]}}, "values": {"volume_Å3_per_atom": 12.81, "density_g_per_cm3": 6.53, "formation_energy_eV_per_atom": -3.352, "band_gap_eV": 3.85, "least_direct_gap_eV": 3.97, "magnetic_order": "none"}, "measured": ["The calculation began from the structure of COD 1526160 (Grey et al., Journal of Solid State Chemistry, 2001)."], "notes_on_the_results": {"notes": ["Relaxed Ca₂Ta₂O₇: space group C2, 154 atoms in the primitive cell, 12.81 Å³ per atom, 6.53 g/cm³", "Neighbours: Ca1, Ca5, Ca6, Ca7 and Ca11 have 8 O at 2.29 to 2.94 Å [more O from 3.44 Å]. Ca2 and Ca13 have 8 O (2 at 2.16 to 2.21 and 6 at 2.52 to 2.87 Å, the nearest two 173 to 178° apart) [distorted CaO₈ hexagonal bipyramid]. Ca3 has 7 O at 2.18 to 2.63 Å [1 more O at 3.18 Å]. Ca4 has 7 O (2 at 2.19 to 2.20 and 5 at 2.46 to 2.67 Å, the nearest two 168° apart) [1 more O at 3.18 Å]. Ca8 and Ca10 have 8 O at 2.36 to 3.08 Å [1 more O at 3.50 to 3.58 Å]. Ca9 and Ca12 have 7 O at 2.22 to 2.73 Å [more O from 3.19 Å]. Ca14 has 8 O (6 at 2.35 to 2.53 and 2 at 3.20 to 3.21 Å) [1 more O at 3.35 Å]. Ca15 has 8 O at 2.28 to 2.89 Å. Ta1, Ta2, Ta5, Ta6, Ta8, Ta9, Ta10, Ta11 and Ta13 have 6 O at 1.90 to 2.12 Å [TaO₆ octahedron, uneven bonds, angles 81 to 103°]. Ta3, Ta4, Ta12, Ta14 and Ta15 have 6 O at 1.92 to 2.02 Å [TaO₆ octahedron, angles 83 to 99°]. Ta7 has 6 O at 1.91 to 2.11 Å [TaO₆ octahedron, uneven bonds, angles 81 to 111°]. O1, O5, O7, O10, O12, O13, O18, O19, O20, O22, O23, O25, O26, O27, O29, O30, O34, O42, O43, O46 and O47 have 2 Ta at 1.93 to 2.12 Å (133 to 146° apart) and 2 Ca at 2.46 to 2.85 Å. O2, O3, O4, O11, O14, O15, O17, O21, O31, O35, O36, O37, O39 and O45 have 1 Ta at 1.90 to 2.00 Å and 3 Ca at 2.16 to 2.48 Å. O6, O9, O28 and O40 have 2 Ta at 1.93 to 1.97 Å (139 to 145° apart) and 1 Ca at 2.56 to 2.81 Å. O8, O16, O38, O41 and O49 have 2 Ta at 1.92 to 2.06 Å (132 to 144° apart) and 2 Ca (1 at 2.47 to 2.76 and 1 at 2.94 to 3.21 Å). O24 and O32 have 2 Ta at 1.98 to 2.11 Å (129 to 137° apart) and 2 Ca (1 at 2.39 to 2.52 and 1 at 2.72 to 2.85 Å). O33 and O44 have 2 Ta at 1.96 to 1.98 Å (138 to 139° apart) and 2 Ca at 2.61 to 2.89 Å. O48 has 2 Ta at 1.97 and 2.02 Å (136° apart) and 2 Ca at 2.48 and 2.52 Å. The shortest Ca–Ta distance is 3.37 Å, Ca–Ca 3.59 Å and Ta–Ta 3.64 Å.", "DFT ends in this structure both from the starting structure and from a learned potential's guess.", "Formation energy: −3.352 eV per atom, from fcc Ca (space group Fm-3m), bcc Ta (space group Im-3m) and O₂ molecules.", "Magnetism: no moments survive from a start with parallel spins.", "Band gap (r²SCAN+D4): 3.85 eV, indirect, from the zone-boundary point k = (1, 0, 0) to Γ. The least direct gap is 3.97 eV, at Γ. Here k is in the reciprocal axes of the conventional cell."]}, "run_times": {"this_calculation": ["The learned potential PET-MAD, first guess at the structure, which DFT may not use (154 atoms): 81 s on 4 vCPUs (Intel Xeon).", "r²SCAN+D4 single point, 3 runs (154 atoms): from 2.1 min to 2.8 min (both of those: 9 k-points, spin-polarised) on 16 vCPUs, summing to 7.5 min.", "r²SCAN+D4 relaxation, 2 runs (154 atoms, 9 k-points): 3.8 min (10 steps) and 4.3 min (9 steps) on 16 vCPUs.", "r²SCAN+D4 single point with band energies, 2 runs (154 atoms, 9 k-points): 3.6 min (bands at 20 k-points) and 4.5 min (bands at 24 k-points) on 16 vCPUs (AMD EPYC).", "Together these used 6.4 vCPU-hours."]}}